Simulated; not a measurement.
{"material": "amorphous Y₀.₆La₀.₄O₁.₅ on InAs", "family": "amorphous insulators on silicon, germanium and other cubic channels", "design": {"channel": "InAs", "host": "Y", "guest": "La", "share": 0.4, "nitrogen": 0}, "what": "one periodic stack of amorphous Y₀.₆La₀.₄O₁.₅ and InAs(001), with two interfaces", "formula": "In48La23Y35As40O99", "method": "A stack is periodic, with two abrupt interfaces on InAs(001), and has no native oxide, interlayer, hydrogen or fixed charge. Both of the channel's faces end in In. The insulator has just enough extra anions to take the electrons of the faces' cut bonds. The insulator was melted and quenched between the faces by the learned potential PET-MAD, with every mass set to 25 u, under restraints that keep the channel whole, its back bonds free of anions, the anions apart and the film unpolarised. Then r²SCAN relaxed it for up to about eight steps at one k-point, with the channel's inner planes held, and lined up the two sides by the potentials at their atoms. The insulator's edges are medians over 6 cells of the glass alone, which PET-MAD quenched and r²SCAN relaxed. They are from PBE0 with 1/ε∞ of exact exchange, in one snapshot of PET-MAD's zero-point and 300 K vibrations. The channel's edges are HSE06's at r²SCAN's lattice, with the valence edge raised as spin–orbit coupling raises r²SCAN's. The code is our DFT code, but for the channel's lattice and spin–orbit shift and the glass's ε∞, which are VASP's.", "check_against_measurements": {"summary": "This method failed its check, against internal photoemission from one group on 12 channels and photoemission from seven groups on silicon. Between channels, a change in the insulator's conduction edge over the channel's valence edge was 0.68 eV off (root mean square), where 0.5 was allowed and predicting no change gives 0.70. A change of insulator was 0.69 eV off for electrons, against 0.64, and 0.87 for holes, against 0.92. Without silica, both were about twice as far off as predicting no change. Against internal photoemission, the conduction edges of insulators other than silica lay 0.5 eV too low on silicon, on average, and 0.5 eV too high on germanium. Barriers for holes were 0.7 eV too high on average, and Al₂O₃'s and HfO₂'s on silicon 0.9 to 2.3 eV too high. Nine of the alloy channels weren't compared, SiGe among them. The channel's gap, which the barrier for electrons subtracts, is unchecked, as are the density, the permittivity and the bonds.", "properties": {}}, "caveats": ["The potential feels no long-range field, and it sets where the ions near the interface end up, and so the interface's dipole. Melting eight pairs again in r²SCAN moved their mean barriers by up to 0.7 eV, and the standard errors leave that out.", "A stack has a gap if r²SCAN gives it over 0.3 eV at its one k-point. The others are averaged in, and the mean is unsound if they are the majority.", "By our own rule, a cell is partly crystallised if its cations' strongest Bragg peak is over half a perfect crystal's. Glassy ones have 0.15 to 0.4 of it, and some lie between.", "The hybrid's gaps of these glasses can miss those of real films by about 2 eV either way. Silica's is 9.9 eV against a measured 8.9 (Afanas'ev and Stesmans, 2000)."], "this_stack": {"electron_barrier_ev": 3.023, "hole_barrier_ev": 2.079, "r2scan_gap_at_one_k_point_ev": 1.304}, "mean_of_all_stacks": {"electron_barrier_ev": 3.129, "hole_barrier_ev": 1.969, "percent_with_a_gap": 100.0}, "partly_crystallised": false, "strongest_bragg_peak_of_the_cations": 0.395, "mean_atom_of_the_channel_faces": {"bonds_to_insulator_anions": 2.5, "bonds_to_insulator_cations": 0.062, "bonds_along_the_face": 0.0, "share_with_under_four_bonds": 0.0}, "largest_force_left_ev_angstrom": 0.093, "quench_ps": 14.1, "structure_from_learned_potential": {"lattice_angstrom": [[12.219, 0.0, 0.0], [0.0, 12.219, 0.0], [0.0, 0.0, 33.977]], "sites_fractional": [["In", 0.0114, 0.0268, 0.449], ["In", 0.2261, 0.2359, 0.4483], ["In", 0.0183, 0.5203, 0.462], ["In", 0.237, 0.7634, 0.4539], ["In", 0.5146, 0.0108, 0.4578], ["In", 0.7463, 0.2605, 0.4545], ["In", 0.5143, 0.5225, 0.4385], ["In", 0.7355, 0.7537, 0.4393], ["As", 0.1162, 0.3824, 0.4082], ["As", 0.3795, 0.1276, 0.4091], ["As", 0.116, 0.8801, 0.4051], ["As", 0.3655, 0.6417, 0.4049], ["As", 0.6268, 0.373, 0.4016], ["As", 0.8731, 0.1392, 0.4058], ["As", 0.6194, 0.8938, 0.4021], ["As", 0.8808, 0.6206, 0.4067], ["In", 0.0015, 0.2549, 0.3591], ["In", 0.2522, 0.0007, 0.3608], ["In", 0.9978, 0.748, 0.3592], ["In", 0.2501, 0.5019, 0.3609], ["In", 0.4986, 0.2495, 0.3588], ["In", 0.7573, 0.0082, 0.3587], ["In", 0.4994, 0.7537, 0.359], ["In", 0.7539, 0.502, 0.359], ["As", 0.125, 0.125, 0.3147], ["As", 0.375, 0.375, 0.3147], ["As", 0.125, 0.625, 0.3147], ["As", 0.375, 0.875, 0.3147], ["As", 0.625, 0.125, 0.3147], ["As", 0.875, 0.375, 0.3147], ["As", 0.625, 0.625, 0.3147], ["As", 0.875, 0.875, 0.3147], ["In", 0.0, 0.0, 0.2697], ["In", 0.25, 0.25, 0.2697], ["In", 0.0, 0.5, 0.2697], ["In", 0.25, 0.75, 0.2697], ["In", 0.5, 0.0, 0.2697], ["In", 0.75, 0.25, 0.2697], ["In", 0.5, 0.5, 0.2697], ["In", 0.75, 0.75, 0.2697], ["As", 0.125, 0.375, 0.2248], ["As", 0.375, 0.125, 0.2248], ["As", 0.125, 0.875, 0.2248], ["As", 0.375, 0.625, 0.2248], ["As", 0.625, 0.375, 0.2248], ["As", 0.875, 0.125, 0.2248], ["As", 0.625, 0.875, 0.2248], ["As", 0.875, 0.625, 0.2248], ["In", 0.0, 0.25, 0.1798], ["In", 0.25, 0.0, 0.1798], ["In", 0.0, 0.75, 0.1798], ["In", 0.25, 0.5, 0.1798], ["In", 0.5, 0.25, 0.1798], ["In", 0.75, 0.0, 0.1798], ["In", 0.5, 0.75, 0.1798], ["In", 0.75, 0.5, 0.1798], ["As", 0.125, 0.125, 0.1349], ["As", 0.375, 0.375, 0.1349], ["As", 0.125, 0.625, 0.1349], ["As", 0.375, 0.875, 0.1349], ["As", 0.625, 0.125, 0.1349], ["As", 0.875, 0.375, 0.1349], ["As", 0.625, 0.625, 0.1349], ["As", 0.875, 0.875, 0.1349], ["In", 0.9971, 0.0046, 0.0894], ["In", 0.2429, 0.2557, 0.0902], ["In", 0.999, 0.4953, 0.0886], ["In", 0.2561, 0.7448, 0.0907], ["In", 0.507, 0.9942, 0.0919], ["In", 0.7578, 0.2463, 0.088], ["In", 0.5003, 0.4986, 0.0894], ["In", 0.7559, 0.7434, 0.0907], ["As", 0.1145, 0.3617, 0.0401], ["As", 0.3829, 0.1302, 0.0513], ["As", 0.1268, 0.8701, 0.0446], ["As", 0.3812, 0.6261, 0.0437], ["As", 0.622, 0.3674, 0.0417], ["As", 0.9014, 0.1435, 0.04], ["As", 0.634, 0.8741, 0.0456], ["As", 0.8636, 0.6107, 0.0439], ["In", 0.0422, 0.2455, 0.9733], ["In", 0.2693, 0.9974, 0.0102], ["In", 0.025, 0.709, 0.008], ["In", 0.2372, 0.5034, 0.0045], ["In", 0.515, 0.2195, 0.9992], ["In", 0.7597, 0.0185, 0.0075], ["In", 0.5175, 0.7518, 0.9978], ["In", 0.7167, 0.4928, 0.9897], ["O", 0.6334, 0.6393, 0.9765], ["Y", 0.1839, 0.3931, 0.7804], ["Y", 0.4737, 0.2702, 0.4941], ["O", 0.7186, 0.3989, 0.4921], ["Y", 0.5421, 0.0017, 0.9379], ["O", 0.087, 0.3992, 0.643], ["O", 0.2816, 0.2421, 0.7646], ["Y", 0.2487, 0.4073, 0.8969], ["O", 0.6195, 0.1517, 0.4776], ["La", 0.5398, 0.3422, 0.6387], ["O", 0.4256, 0.3912, 0.8835], ["O", 0.1939, 0.9095, 0.7345], ["O", 0.1604, 0.5787, 0.5714], ["La", 0.3347, 0.1773, 0.8239], ["La", 0.7325, 0.2675, 0.8124], ["O", 0.3646, 0.969, 0.9589], ["La", 0.0839, 0.7687, 0.7602], ["O", 0.4508, 0.1871, 0.9414], ["O", 0.5109, 0.9796, 0.7194], ["Y", 0.6543, 0.4704, 0.7207], ["O", 0.9246, 0.2592, 0.5838], ["O", 0.1531, 0.0968, 0.8138], ["Y", 0.8147, 0.0421, 0.8936], ["La", 0.9768, 0.8385, 0.6244], ["O", 0.4885, 0.428, 0.7019], ["Y", 0.279, 0.1168, 0.9292], ["O", 0.3239, 0.4995, 0.7994], ["Y", 0.8643, 0.6479, 0.6856], ["La", 0.4963, 0.7675, 0.5105], ["O", 0.1902, 0.9716, 0.905], ["La", 0.0309, 0.2347, 0.5295], ["O", 0.6414, 0.0957, 0.8939], ["O", 0.7033, 0.6517, 0.7141], ["Y", 0.7321, 0.5172, 0.8936], ["O", 0.9679, 0.7628, 0.9527], ["O", 0.7868, 0.7889, 0.4961], ["O", 0.0258, 0.73, 0.6956], ["Y", 0.6155, 0.7882, 0.8742], ["O", 0.3571, 0.6448, 0.5315], ["O", 0.7923, 0.4928, 0.5672], ["O", 0.6808, 0.0891, 0.7854], ["La", 0.391, 0.8627, 0.7682], ["Y", 0.7577, 0.0205, 0.5109], ["La", 0.1297, 0.1045, 0.7458], ["O", 0.3027, 0.5968, 0.883], ["O", 0.6267, 0.0986, 0.9843], ["O", 0.4088, 0.7604, 0.7066], ["O", 0.0801, 0.5565, 0.7708], ["O", 0.5707, 0.6134, 0.8797], ["O", 0.4427, 0.1348, 0.6076], ["O", 0.4165, 0.7261, 0.9503], ["O", 0.5219, 0.5168, 0.6118], ["Y", 0.1118, 0.9522, 0.8459], ["Y", 0.3324, 0.2913, 0.7021], ["Y", 0.4773, 0.5042, 0.5511], ["O", 0.9, 0.3533, 0.7968], ["O", 0.9631, 0.1501, 0.928], ["Y", 0.5216, 0.0113, 0.5715], ["O", 0.5856, 0.9415, 0.5106], ["La", 0.3843, 0.5757, 0.7318], ["O", 0.8958, 0.452, 0.8749], ["Y", 0.3354, 0.243, 0.5732], ["Y", 0.7431, 0.5715, 0.508], ["O", 0.5546, 0.8049, 0.809], ["La", 0.4635, 0.5459, 0.9356], ["O", 0.16, 0.1102, 0.9764], ["O", 0.7113, 0.2701, 0.6201], ["O", 0.1255, 0.4284, 0.8435], ["Y", 0.2371, 0.4774, 0.6208], ["O", 0.0742, 0.37, 0.9295], ["O", 0.9035, 0.4711, 0.7046], ["O", 0.8391, 0.1915, 0.5039], ["O", 0.981, 0.8824, 0.803], ["O", 0.4063, 0.1156, 0.5242], ["Y", 0.9697, 0.7896, 0.5036], ["O", 0.8316, 0.9501, 0.9567], ["Y", 0.947, 0.5199, 0.815], ["Y", 0.0883, 0.4881, 0.7017], ["O", 0.375, 0.8875, 0.4685], ["La", 0.6456, 0.8675, 0.6836], ["O", 0.7547, 0.866, 0.7471], ["O", 0.1658, 0.1851, 0.5755], ["O", 0.7026, 0.4753, 0.6577], ["O", 0.6338, 0.848, 0.9372], ["O", 0.2283, 0.1418, 0.6838], ["O", 0.9092, 0.2286, 0.6692], ["O", 0.9317, 0.967, 0.4987], ["Y", 0.239, 0.4886, 0.5139], ["O", 0.9644, 0.9293, 0.8849], ["O", 0.3195, 0.4251, 0.5658], ["O", 0.8259, 0.6565, 0.8075], ["O", 0.1393, 0.1093, 0.4793], ["O", 0.7786, 0.7069, 0.8934], ["O", 1.0, 0.7516, 0.5635], ["O", 0.5244, 0.2008, 0.8376], ["Y", 0.2215, 0.7517, 0.5607], ["Y", 0.6203, 0.1295, 0.7247], ["Y", 0.9034, 0.2853, 0.7331], ["O", 0.6522, 0.3954, 0.8538], ["Y", 0.7802, 0.7548, 0.9549], ["O", 0.8328, 0.5518, 0.9496], ["O", 0.4432, 0.4518, 0.4876], ["O", 0.5689, 0.5584, 0.7711], ["La", 0.024, 0.9579, 0.9487], ["O", 0.2333, 0.2299, 0.8838], ["O", 0.263, 0.7059, 0.7693], ["Y", 0.8948, 0.7814, 0.8511], ["O", 0.9131, 0.5909, 0.6263], ["O", 0.4083, 0.0175, 0.806], ["Y", 0.559, 0.2765, 0.8962], ["O", 0.3702, 0.8856, 0.5527], ["O", 0.3158, 0.4409, 0.9562], ["O", 0.7482, 0.9146, 0.8468], ["O", 0.9214, 0.6064, 0.5046], ["O", 0.7911, 0.7791, 0.646], ["La", 0.8681, 0.3937, 0.6366], ["O", 0.0289, 0.6533, 0.8551], ["O", 0.1755, 0.8252, 0.6179], ["O", 0.2845, 0.301, 0.5007], ["O", 0.7094, 0.2994, 0.7406], ["O", 0.8573, 0.1595, 0.8487], ["O", 0.6301, 0.4205, 0.9372], ["Y", 0.2089, 0.6274, 0.8296], ["O", 0.5266, 0.3199, 0.5523], ["La", 0.0002, 0.2779, 0.8697], ["O", 0.4798, 0.9164, 0.8822], ["O", 0.1641, 0.8413, 0.5073], ["O", 0.4848, 0.1969, 0.6902], ["O", 0.254, 0.4419, 0.723], ["O", 0.2291, 0.5951, 0.67], ["Y", 0.8339, 0.9882, 0.7827], ["O", 0.7137, 0.0481, 0.6797], ["La", 0.4911, 0.5027, 0.8311], ["O", 0.0771, 0.3163, 0.7334], ["La", 0.7351, 0.2924, 0.5521], ["La", 0.005, 0.5622, 0.9213], ["O", 0.9625, 0.0229, 0.6253], ["O", 0.1514, 0.6236, 0.4765], ["O", 0.1215, 0.6007, 0.9768], ["La", 0.3215, 0.8202, 0.9025], ["O", 0.3316, 0.3281, 0.6369], ["O", 0.9362, 0.1113, 0.7525], ["Y", 0.8038, 0.1138, 0.6302], ["Y", 0.6846, 0.7167, 0.774], ["La", 0.4062, 0.0379, 0.6643], ["O", 0.2217, 0.8115, 0.841], ["Y", 0.5717, 0.0229, 0.833], ["La", 0.6856, 0.6132, 0.6111], ["O", 0.6164, 0.6428, 0.4639], ["O", 0.6093, 0.6357, 0.5468], ["Y", 0.9815, 0.5667, 0.5656], ["O", 0.7105, 0.0692, 0.5692], ["Y", 0.2817, 0.9876, 0.5101], ["La", 0.236, 0.7767, 0.6781], ["O", 0.06, 0.4237, 0.515], ["O", 0.529, 0.9255, 0.6294], ["La", 0.0815, 0.1892, 0.6374]]}, "structure_after_r2scan": {"lattice_angstrom": [[12.219, 0.0, 0.0], [0.0, 12.219, 0.0], [0.0, 0.0, 33.977]], "sites_fractional": [["In", 0.0133, 0.0251, 0.4497], ["In", 0.2319, 0.2336, 0.4485], ["In", 0.0104, 0.5217, 0.4625], ["In", 0.2332, 0.7623, 0.4552], ["In", 0.5017, 0.0147, 0.4652], ["In", 0.7448, 0.2491, 0.4544], ["In", 0.5156, 0.523, 0.4382], ["In", 0.7347, 0.7549, 0.4402], ["As", 0.1156, 0.3813, 0.4094], ["As", 0.3812, 0.1248, 0.4083], ["As", 0.1154, 0.8783, 0.4051], ["As", 0.3642, 0.6413, 0.4055], ["As", 0.6281, 0.3716, 0.4017], ["As", 0.8739, 0.1343, 0.4053], ["As", 0.6116, 0.8961, 0.4051], ["As", 0.8787, 0.6215, 0.4065], ["In", 0.0023, 0.2548, 0.36], ["In", 0.2522, 0.0006, 0.3616], ["In", 0.9975, 0.7478, 0.3595], ["In", 0.2486, 0.4996, 0.362], ["In", 0.4978, 0.2488, 0.3592], ["In", 0.7518, 0.0025, 0.3601], ["In", 0.5002, 0.7555, 0.3604], ["In", 0.753, 0.5011, 0.3591], ["As", 0.125, 0.125, 0.3147], ["As", 0.375, 0.375, 0.3147], ["As", 0.125, 0.625, 0.3147], ["As", 0.375, 0.875, 0.3147], ["As", 0.625, 0.125, 0.3147], ["As", 0.875, 0.375, 0.3147], ["As", 0.625, 0.625, 0.3147], ["As", 0.875, 0.875, 0.3147], ["In", 0.0, 0.0, 0.2697], ["In", 0.25, 0.25, 0.2697], ["In", 0.0, 0.5, 0.2697], ["In", 0.25, 0.75, 0.2697], ["In", 0.5, 0.0, 0.2697], ["In", 0.75, 0.25, 0.2697], ["In", 0.5, 0.5, 0.2697], ["In", 0.75, 0.75, 0.2697], ["As", 0.125, 0.375, 0.2248], ["As", 0.375, 0.125, 0.2248], ["As", 0.125, 0.875, 0.2248], ["As", 0.375, 0.625, 0.2248], ["As", 0.625, 0.375, 0.2248], ["As", 0.875, 0.125, 0.2248], ["As", 0.625, 0.875, 0.2248], ["As", 0.875, 0.625, 0.2248], ["In", 0.0, 0.25, 0.1798], ["In", 0.25, 0.0, 0.1798], ["In", 0.0, 0.75, 0.1798], ["In", 0.25, 0.5, 0.1798], ["In", 0.5, 0.25, 0.1798], ["In", 0.75, 0.0, 0.1798], ["In", 0.5, 0.75, 0.1798], ["In", 0.75, 0.5, 0.1798], ["As", 0.125, 0.125, 0.1349], ["As", 0.375, 0.375, 0.1349], ["As", 0.125, 0.625, 0.1349], ["As", 0.375, 0.875, 0.1349], ["As", 0.625, 0.125, 0.1349], ["As", 0.875, 0.375, 0.1349], ["As", 0.625, 0.625, 0.1349], ["As", 0.875, 0.875, 0.1349], ["In", 0.9988, 0.003, 0.0885], ["In", 0.2438, 0.2549, 0.09], ["In", 0.0007, 0.4937, 0.0884], ["In", 0.2594, 0.741, 0.0899], ["In", 0.5076, 0.9933, 0.0913], ["In", 0.7578, 0.2452, 0.0877], ["In", 0.4985, 0.5005, 0.0883], ["In", 0.7565, 0.7423, 0.0903], ["As", 0.1132, 0.3575, 0.0405], ["As", 0.3816, 0.1277, 0.051], ["As", 0.1254, 0.8639, 0.0449], ["As", 0.3847, 0.6287, 0.0412], ["As", 0.6191, 0.3627, 0.0423], ["As", 0.9005, 0.1423, 0.0394], ["As", 0.6323, 0.8701, 0.0454], ["As", 0.8616, 0.6054, 0.044], ["In", 0.0386, 0.2354, 0.9738], ["In", 0.2674, 0.9924, 0.0108], ["In", 0.0248, 0.701, 0.0078], ["In", 0.2392, 0.4987, 0.0053], ["In", 0.5136, 0.2147, 0.9985], ["In", 0.7584, 0.0128, 0.0073], ["In", 0.5251, 0.755, 0.9912], ["In", 0.7157, 0.4831, 0.9894], ["O", 0.6342, 0.6289, 0.9755], ["Y", 0.1805, 0.3809, 0.7805], ["Y", 0.483, 0.2752, 0.4937], ["O", 0.6936, 0.3785, 0.4936], ["Y", 0.5386, 0.9969, 0.9387], ["O", 0.0823, 0.3886, 0.6431], ["O", 0.2787, 0.2294, 0.764], ["Y", 0.2479, 0.3981, 0.8973], ["O", 0.621, 0.1453, 0.4787], ["La", 0.5373, 0.3361, 0.6389], ["O", 0.4245, 0.381, 0.8846], ["O", 0.1926, 0.8991, 0.7352], ["O", 0.1528, 0.5711, 0.5714], ["La", 0.3308, 0.1663, 0.8239], ["La", 0.733, 0.2566, 0.8122], ["O", 0.3629, 0.9606, 0.9601], ["La", 0.0804, 0.757, 0.7604], ["O", 0.449, 0.1772, 0.9411], ["O", 0.5059, 0.9711, 0.7202], ["Y", 0.6519, 0.4592, 0.7212], ["O", 0.9229, 0.248, 0.5831], ["O", 0.1468, 0.0883, 0.8143], ["Y", 0.8127, 0.0326, 0.8937], ["La", 0.9723, 0.8276, 0.6258], ["O", 0.4861, 0.4154, 0.7022], ["Y", 0.2763, 0.1084, 0.9293], ["O", 0.3209, 0.4864, 0.8], ["Y", 0.8596, 0.6352, 0.6859], ["La", 0.4881, 0.7613, 0.5107], ["O", 0.188, 0.9636, 0.9046], ["La", 0.0259, 0.2248, 0.5284], ["O", 0.6399, 0.0871, 0.8943], ["O", 0.7021, 0.6392, 0.7157], ["Y", 0.7309, 0.5076, 0.8936], ["O", 0.967, 0.7551, 0.9531], ["O", 0.7942, 0.8224, 0.4917], ["O", 0.0208, 0.718, 0.696], ["Y", 0.6103, 0.7778, 0.8755], ["O", 0.3492, 0.639, 0.5321], ["O", 0.7872, 0.4775, 0.5669], ["O", 0.6788, 0.0783, 0.786], ["La", 0.3863, 0.8521, 0.7686], ["Y", 0.7612, 0.0056, 0.5102], ["La", 0.1261, 0.0931, 0.7457], ["O", 0.2978, 0.5831, 0.883], ["O", 0.6265, 0.0951, 0.9842], ["O", 0.4099, 0.7499, 0.707], ["O", 0.0772, 0.5443, 0.7715], ["O", 0.5697, 0.6019, 0.8797], ["O", 0.4318, 0.1189, 0.6044], ["O", 0.4161, 0.7156, 0.9469], ["O", 0.5159, 0.5132, 0.6128], ["Y", 0.1079, 0.9415, 0.8456], ["Y", 0.3276, 0.2801, 0.7013], ["Y", 0.4693, 0.5004, 0.5527], ["O", 0.9001, 0.3425, 0.7965], ["O", 0.962, 0.1386, 0.9281], ["Y", 0.5241, 0.9978, 0.5727], ["O", 0.5849, 0.9297, 0.5125], ["La", 0.382, 0.5633, 0.7325], ["O", 0.8942, 0.4405, 0.8756], ["Y", 0.3334, 0.2387, 0.5719], ["Y", 0.7321, 0.5466, 0.5087], ["O", 0.5493, 0.7886, 0.8111], ["La", 0.4626, 0.5346, 0.9358], ["O", 0.1586, 0.1028, 0.9766], ["O", 0.7077, 0.2561, 0.6212], ["O", 0.1223, 0.4192, 0.8441], ["Y", 0.2296, 0.4681, 0.6208], ["O", 0.0734, 0.3588, 0.9305], ["O", 0.9008, 0.4598, 0.7042], ["O", 0.8398, 0.1843, 0.503], ["O", 0.9769, 0.8704, 0.8033], ["O", 0.4129, 0.1038, 0.5158], ["Y", 0.9715, 0.7922, 0.5039], ["O", 0.8272, 0.9411, 0.9566], ["Y", 0.9447, 0.5082, 0.8159], ["Y", 0.0854, 0.4772, 0.7023], ["O", 0.3659, 0.8838, 0.4705], ["La", 0.6408, 0.8552, 0.6856], ["O", 0.7489, 0.8524, 0.7489], ["O", 0.1662, 0.1709, 0.5726], ["O", 0.6995, 0.4663, 0.658], ["O", 0.6247, 0.8368, 0.9427], ["O", 0.2238, 0.1302, 0.6832], ["O", 0.9081, 0.217, 0.6688], ["O", 0.9469, 0.9735, 0.5025], ["Y", 0.2316, 0.4857, 0.5143], ["O", 0.9618, 0.9189, 0.8849], ["O", 0.312, 0.4204, 0.5657], ["O", 0.8201, 0.643, 0.8097], ["O", 0.1429, 0.1082, 0.4782], ["O", 0.7741, 0.6998, 0.8946], ["O", 0.9973, 0.746, 0.5634], ["O", 0.5202, 0.1908, 0.838], ["Y", 0.2149, 0.7452, 0.5617], ["Y", 0.6146, 0.1191, 0.7253], ["Y", 0.9006, 0.2737, 0.7326], ["O", 0.6511, 0.3844, 0.8539], ["Y", 0.7812, 0.7444, 0.9556], ["O", 0.833, 0.5426, 0.9498], ["O", 0.4488, 0.4543, 0.4881], ["O", 0.5647, 0.5463, 0.771], ["La", 0.0222, 0.9496, 0.9482], ["O", 0.2293, 0.2206, 0.8839], ["O", 0.2599, 0.694, 0.7689], ["Y", 0.891, 0.7703, 0.8517], ["O", 0.9068, 0.5829, 0.625], ["O", 0.4044, 0.0052, 0.8081], ["Y", 0.559, 0.2665, 0.8961], ["O", 0.367, 0.8783, 0.5538], ["O", 0.3141, 0.4307, 0.957], ["O", 0.7433, 0.9037, 0.8483], ["O", 0.9047, 0.6064, 0.5042], ["O", 0.7849, 0.7677, 0.647], ["La", 0.8666, 0.383, 0.6359], ["O", 0.0254, 0.6426, 0.8556], ["O", 0.1718, 0.815, 0.6191], ["O", 0.2916, 0.301, 0.5001], ["O", 0.7073, 0.2889, 0.7411], ["O", 0.857, 0.1493, 0.8492], ["O", 0.6307, 0.409, 0.9375], ["Y", 0.2055, 0.615, 0.8297], ["O", 0.5171, 0.3134, 0.5545], ["La", 0.0021, 0.265, 0.8696], ["O", 0.4804, 0.9089, 0.8838], ["O", 0.1601, 0.8384, 0.5086], ["O", 0.481, 0.1866, 0.6889], ["O", 0.2509, 0.4298, 0.7234], ["O", 0.2247, 0.5834, 0.6705], ["Y", 0.8305, 0.9768, 0.7824], ["O", 0.7113, 0.0364, 0.6822], ["La", 0.4892, 0.4909, 0.8314], ["O", 0.0743, 0.3052, 0.7331], ["La", 0.7298, 0.2702, 0.5534], ["La", 0.0049, 0.5488, 0.9214], ["O", 0.9604, 0.0115, 0.6274], ["O", 0.1423, 0.625, 0.4779], ["O", 0.1215, 0.5932, 0.9771], ["La", 0.3186, 0.8124, 0.9015], ["O", 0.3261, 0.3179, 0.6355], ["O", 0.932, 0.1, 0.7523], ["Y", 0.8013, 0.1011, 0.6326], ["Y", 0.6796, 0.7026, 0.7756], ["La", 0.4016, 0.0279, 0.6636], ["O", 0.2178, 0.8005, 0.8408], ["Y", 0.5694, 0.014, 0.834], ["La", 0.6835, 0.6043, 0.6111], ["O", 0.6218, 0.6397, 0.4646], ["O", 0.6058, 0.6274, 0.5465], ["Y", 0.9743, 0.5628, 0.5645], ["O", 0.7119, 0.0594, 0.569], ["Y", 0.2735, 0.9848, 0.5135], ["La", 0.2355, 0.7646, 0.6789], ["O", 0.0529, 0.4215, 0.5138], ["O", 0.5309, 0.9177, 0.6302], ["La", 0.0799, 0.177, 0.636]]}, "definitions": "The barrier for holes is the channel's valence edge less the insulator's, and that for electrons is the insulator's conduction edge less the channel's. By our own rule, the glass's valence edge passes over one filled level for every 20 anions, which in oxides usually puts it 0.2 to 0.7 eV under the highest, and with nitrogen can put it further. Its conduction edge passes over up to as many empty levels that are spread over fewer than ten atoms.", "run_times": ["r²SCAN and HSE06 on the channel's crystal in our DFT code (8 atoms): 52 s on 16 vCPUs (AMD EPYC).", "melt, quench and vibrations of the glass with PET-MAD, 6 runs (95 atoms): 1,734 to 2,114 s each on 4 vCPUs (AMD EPYC).", "r²SCAN relaxation of the glass in our DFT code, 6 runs (95 atoms): 116 to 530 s each on 16 vCPUs (AMD EPYC, Intel Xeon).", "levels of the glass in our DFT code, once with HSE06 and twice with dielectric-dependent PBE0, 6 runs (95 atoms): 254 to 1,457 s each on 16 vCPUs (AMD EPYC, Intel Xeon).", "melt and quench of the insulator on the channel with PET-MAD, 10 runs (245 atoms): 675 to 1,575 s each on 16 vCPUs (AMD EPYC, Intel Xeon).", "r²SCAN relaxation of the stack in our DFT code, 10 runs (245 atoms): 369 to 1,183 s each on 16 vCPUs (AMD EPYC, Intel Xeon)."]}